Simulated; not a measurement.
{"formula": "Na2TlAsBr6", "space_group": "R3", "property": "Bader charges", "method": {"name": "r²SCAN+rVV10, with Bader's analysis of the density", "program": "our DFT code", "known_error": "In our tests on over 100 crystals, our DFT code's and VASP's mean charges of an element differed by 0.01 e in the median, and by about 0.3 e at most, in perchlorates, where our DFT code's match a calculation with all the electrons."}, "notes": ["A Bader charge is not an oxidation state: in a salt it's usually smaller, and in an alloy it also counts how the atoms share the space.", "Our own script averages the atoms' charges, and gives any maximum of the density on a bond between two like atoms of a non-metal or metalloid to those atoms.", "The values leave out spin–orbit coupling.", "The remaining notes are on the crystal's structure and ground state.", "Without spin–orbit coupling, the gap in r²SCAN+rVV10 of a halide of Tl or Pb is typically about 10% too narrow.", "With spin–orbit coupling a gap in r²SCAN+rVV10 is usually too narrow, so it needn't be nearer the real one than the gap without."], "structure": {"cell": {"a": 7.303, "c": 20.07}, "sites": [["Na", "3a", 0, 0, 0], ["Na", "3a", 0, 0, 0.4783], ["Tl", "3a", 0, 0, 0.186], ["As", "3a", 0, 0, 0.6684], ["Br", "9b", 0.0042, 0.3084, 0.7436], ["Br", "9b", 0.0418, 0.737, 0.5881]], "relaxed_in": "r²SCAN+rVV10", "starting_structure": "a calculated one from the Alexandria database"}, "values": {"mean_charges_e": {"Na": 0.87, "Tl": 0.69, "As": 1.08, "Br": -0.59}, "mean_basin_volumes_Å3": {"Na": 9.6, "Tl": 32.1, "As": 16.1, "Br": 39.6}}, "ground_state": {"method": "r²SCAN+rVV10", "program": "our DFT code", "energy_above_hull_meV_per_atom": 57, "magnetic_order": "none"}, "run_times": {"this_property": ["Our DFT code, r²SCAN+rVV10 single point with Bader charges (10 atoms, 5×5×5 k-mesh): 46 s on 4 vCPUs (Intel Xeon)."]}}